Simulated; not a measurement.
{"formula": "LiDySn", "space_group": "P6_3mc", "property": "plasma frequency and Fermi velocity", "method": {"name": "r²SCAN", "program": "Our DFT code and BoltzTraP2 26.3.1", "known_error": "In our tests on 28 metals, its plasma frequencies missed the measured ones by 13% in the median and were mostly too high, most of all in the magnets Fe and FeSn, at 1.7 and 2.6 times the measured."}, "notes": ["BoltzTraP2 interpolated the bands from 4004 irreducible k-points. The sums over the Fermi surface are at 300 K, without spin–orbit coupling. The plasma frequency is Drude's, unscreened. All electrons are taken to have one mean free path λ, which isn't calculated. Correlations that make electrons heavier are left out.", "The remaining notes are on the crystal's structure and ground state.", "Dy is calculated as trivalent, with its 4f electrons held in the core, so their moment and levels are left out. Its PAW file is pslibrary's, regenerated with an added f projector that was set by agreement with VASP.", "The ground state's values with spin–orbit coupling are our DFT code's without it, plus the changes that VASP finds in r²SCAN, since our DFT code can't add it with our PAW files that hold 4f electrons in the core."], "caution": "The crystal's structure or ground state is in some doubt; see the notes after the results.", "structure": {"cell": {"a": 9.315, "c": 7.349}, "sites": [["Li", "2b", "1/3", "2/3", 0], ["Li", "6c", 0.1668, 0.8332, 0.3818], ["Dy", "2a", 0, 0, 0.1729], ["Dy", "6c", 0.4883, 0.5117, 0.679], ["Sn", "2b", "1/3", "2/3", 0.4135], ["Sn", "6c", 0.1667, 0.8333, 0.9429]], "relaxed_in": "r²SCAN", "starting_structure": "a calculated one from the Materials Project"}, "values": {"plasma_frequency_eV": 1.79, "rms_fermi_velocity_1e5_m_per_s": 3.93, "resistivity_times_mean_free_path_1e-16_ohm_m2": 64.6, "lowest_plasma_frequency_eV": 1.61, "highest_plasma_frequency_eV": 1.88, "resistivity_times_mean_free_path_along_best_axis_1e-16_ohm_m2": 61.4, "resistivity_times_mean_free_path_along_worst_axis_1e-16_ohm_m2": 72.3}, "ground_state": {"method": "r²SCAN", "program": "our DFT code", "energy_above_hull_meV_per_atom": 0, "magnetic_order_without_4f_moments": "none"}, "notes_on_the_results": {"notes": ["The plasma frequency is 1.88 eV in the ab plane and 1.61 along c, with a root mean square of 1.79. On their own k-mesh, these sums have 0.18 states per eV and atom at the Fermi level.", "The resistivity times λ is 61.4 × 10⁻¹⁶ Ω m² in the ab plane and 72.3 along c, with a harmonic mean of 64.6.", "The remaining notes are on the crystal's structure and ground state.", "The ground state's bands, in r²SCAN, touch or overlap only slightly, and that functional can close a real gap."]}, "run_times": {"this_property": ["Our DFT code, r²SCAN single point with band energies, 16 runs (24 atoms, 150 k-points): from 20 s (bands at 20 k-points) to 4.2 min (bands at 1,335 k-points) on 16 vCPUs (AMD EPYC), summing to 32 min.", "BoltzTraP2, band interpolation and Boltzmann transport, 6 runs (24 atoms, 6 bands): from 2 s (20 irreducible k-points) to 30 s (1,520 irreducible k-points) on 4 vCPUs (AMD EPYC), summing to 49 s.", "BoltzTraP2, band interpolation and Boltzmann transport (24 atoms, 6 bands, 4,004 irreducible k-points): 92 s on 32 vCPUs (Intel Xeon).", "Together these used 9.3 vCPU-hours."]}}